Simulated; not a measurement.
{"formula": "CrNi7As2Te2", "space_group": "I4/mmm", "property": "electric field gradients and quadrupole couplings", "method": {"name": "r²SCAN", "program": "our DFT code", "known_error": "In our tests on 74 crystals, none a known magnet or with a U, 83 quadrupole couplings lay typically 10% from the measured ones, but small ones can be far off, and in four salts with nearly degenerate d orbitals Fe's Mössbauer splittings were mostly 1.6 to 3 times too large."}, "notes": ["The gradients are for atoms at rest. Vzz is the tensor's principal value of largest size. A coupling is the size of eQVzz/h, for the isotope's tabulated quadrupole moment Q (Stone, IAEA, INDC(NDS)-0833, 2021). A site's number counts its element's sites in the structure's order.", "Spin–orbit coupling is left out, which can move the gradients at and beside Te. In our tests it moved some heavy elements' by next to nothing, and Bi's in Bi₂Se₃ by over half.", "The gradients are those of the magnetic state, whose order, uneven filling of the orbitals or slight distortion can give a site a gradient or an asymmetry that the structure's symmetry forbids. Where it makes a site's atoms differ, the largest is given. An NQR line leaves out the hyperfine field of that order, which would split it.", "The remaining notes are on the crystal's structure and ground state.", "r²SCAN can give a metal moments that are too large, or that the real one lacks, and can choose the wrong order."], "caution": "Some of these results are doubtful; see the notes after them.", "values": {"sites": {"Cr": {"Vzz_1e21_V_per_m2": null}, "Ni1": {"Vzz_1e21_V_per_m2": -2.0, "asymmetry": 0.0, "isotope": "61Ni", "quadrupole_coupling_size_MHz": 7.82, "highest_NQR_line_MHz": 3.91}, "Ni2": {"Vzz_1e21_V_per_m2": 0.1, "asymmetry": 0.0, "isotope": "61Ni", "quadrupole_coupling_size_MHz": 0.372, "highest_NQR_line_MHz": 0.186}, "Ni3": {"Vzz_1e21_V_per_m2": -0.39, "asymmetry": 0.4, "isotope": "61Ni", "quadrupole_coupling_size_MHz": 1.51, "highest_NQR_line_MHz": 0.777}, "As": {"Vzz_1e21_V_per_m2": -5.47, "asymmetry": 0.0, "Vzz_axis": "along c (towards a neighbouring Ni)", "isotope": "75As", "quadrupole_coupling_size_MHz": 41.1, "highest_NQR_line_MHz": 20.5}, "Te": {"Vzz_1e21_V_per_m2": null}}}, "structure": {"cell": {"a": 3.648, "c": 27.523}, "sites": [["Cr", "2a", 0, 0, 0], ["Ni", "2b", 0, 0, 0.5], ["Ni", "4e", 0, 0, 0.3009], ["Ni", "8g", 0, 0.5, 0.0626], ["As", "4e", 0, 0, 0.3856], ["Te", "4e", 0, 0, 0.2074]], "relaxed_in": "r²SCAN", "starting_structure": "a calculated one from the Alexandria database"}, "ground_state": {"method": "r²SCAN", "program": "our DFT code", "energy_above_hull_meV_per_atom": 125, "magnetic_order": "ferromagnetic"}, "notes_on_the_results": {"notes": ["In 10²¹ V/m², Vzz comes out as +0.56 (asymmetry 0.00) at Cr and −1.1 (asymmetry 0.00) at Te. That isn't given as a value, since it changes much with the k-points.", "By Löwdin's projections, As's p orbital along the axis of Vzz holds 1.28 electrons, and the two across it 1.22 each on average. These counts move charge from anions to cations, so they compare only between sites with like neighbours, and to about 0.03 electron. In our tests an imbalance of under 0.2 electron followed the gradient poorly.", "The gradient at Ni1, Ni2 and Ni3 is less sure than the known error says. In our repeats of gradients over 0.3 × 10²¹ V/m² that passed our other checks, our DFT code's and VASP's sizes differed by over a quarter at 17 of 48 sites of Ni and 12 of 44 of Ir, against 4% of all others.", "At Ni1, Ni2 and Ni3, a coarser mesh of k-points may change the gradient by up to a quarter, or by 0.04 × 10²¹ V/m² where it is small."]}, "run_times": {"this_property": ["Our DFT code, r²SCAN single point with electric field gradients, 2 runs (12 atoms, spin-polarised): 76 s (484 k-points) and 2.7 min (1,323 k-points) on 16 vCPUs (Intel Xeon).", "Our DFT code, r²SCAN single point (12 atoms, 484 k-points, spin-polarised): 43 s on 16 vCPUs (AMD EPYC).", "Together these used 75 vCPU-minutes."]}}